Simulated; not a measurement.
{"material": "amorphous Al₉₀La₁₀", "nominal_atomic_percent": {"Al": 90.0, "La": 10.0}, "how_its_cells_were_made": "The learned potential PET-MAD-S 1.6 cooled 6 melts of about 100 atoms (starting temperature 1400 to 1700 K) at 16 to 18 K/ps, with its pressure corrected to DFT's, to 45% of their starting temperature, and then to 300 K in a few ps. VASP, in r²SCAN at one k-point, without spin, then relaxed each glass's atoms and volume at 0 K. So fast a quench leaves more disorder than a real glass has, and the composition may really crystallise or unmix.", "cell": "Number 4 of 6. One cell's values scatter about the glass's.", "atoms_in_the_cell": {"Al": 90, "La": 10}, "structure": {"method": "A learned potential's quench, relaxed in r²SCAN by VASP.", "cubic_cell_side_angstrom": 12.411, "positions_angstrom": {"Al": [[9.35, 9.98, 2.48], [2.4, 7.83, 11.16], [11.58, 0.0, 1.24], [2.1, 1.46, 10.54], [1.5, 0.44, 2.74], [10.74, 6.5, 6.68], [5.48, 3.02, 5.1], [5.24, 0.04, 12.25], [10.77, 11.47, 8.62], [3.48, 2.19, 3.41], [9.27, 0.97, 6.92], [11.93, 9.76, 1.81], [10.02, 6.48, 2.67], [2.51, 12.19, 0.25], [8.19, 3.99, 9.54], [8.84, 10.69, 6.87], [11.02, 10.83, 11.62], [7.47, 3.13, 7.01], [6.2, 10.57, 10.41], [9.47, 1.33, 9.62], [4.27, 12.13, 2.31], [4.87, 0.6, 9.68], [2.35, 9.23, 8.61], [8.34, 5.2, 0.77], [3.18, 8.09, 3.3], [0.45, 6.76, 2.96], [0.96, 2.01, 4.85], [8.94, 0.15, 12.21], [6.36, 5.47, 5.64], [1.17, 2.14, 0.77], [9.2, 2.86, 12.17], [3.43, 10.78, 10.58], [11.15, 8.43, 4.07], [8.86, 10.27, 9.95], [4.71, 8.33, 9.71], [5.63, 5.79, 1.23], [9.45, 3.56, 2.73], [0.97, 7.35, 7.03], [1.25, 9.89, 12.24], [3.11, 2.28, 6.46], [0.24, 7.32, 0.4], [5.86, 0.5, 4.26], [3.46, 3.9, 1.23], [2.12, 6.09, 4.96], [8.18, 11.57, 4.37], [10.07, 3.79, 7.55], [8.09, 1.97, 4.61], [10.11, 8.38, 0.3], [10.71, 2.5, 5.21], [4.37, 6.08, 11.28], [5.41, 0.91, 6.98], [9.23, 4.85, 5.19], [9.25, 0.81, 2.41], [6.83, 9.05, 8.09], [6.45, 4.31, 11.42], [5.43, 10.0, 3.66], [4.31, 2.69, 11.42], [0.15, 5.04, 8.34], [1.21, 8.96, 4.91], [4.27, 5.03, 3.63], [5.69, 7.36, 3.44], [5.5, 5.74, 8.73], [2.72, 0.14, 8.27], [0.65, 10.86, 7.34], [10.58, 5.82, 11.84], [11.75, 1.23, 11.27], [6.19, 10.77, 6.06], [2.07, 10.32, 2.41], [10.91, 3.55, 10.16], [4.6, 10.71, 8.12], [11.75, 2.21, 2.74], [2.69, 6.34, 8.86], [2.78, 6.51, 1.18], [7.95, 6.04, 7.62], [12.37, 4.55, 5.72], [5.53, 3.03, 8.83], [9.3, 8.27, 8.2], [7.94, 9.99, 0.08], [7.34, 12.21, 8.57], [6.96, 11.62, 1.89], [0.79, 11.47, 10.05], [11.21, 9.12, 6.63], [10.07, 5.92, 9.26], [7.74, 7.77, 1.7], [7.48, 5.35, 3.27], [2.8, 3.51, 8.81], [1.45, 4.13, 3.16], [7.04, 1.7, 10.86], [3.91, 4.81, 6.64], [11.7, 4.64, 1.56]], "La": [[3.04, 11.68, 5.32], [4.32, 7.91, 6.37], [4.75, 9.13, 0.6], [1.32, 4.63, 11.27], [11.97, 8.3, 9.78], [11.37, 11.68, 4.58], [7.64, 7.32, 10.8], [0.03, 1.73, 8.01], [6.46, 2.53, 1.73], [8.25, 8.17, 5.05]]}}, "density": {"method": "The volume that VASP's r²SCAN gave after the learned potential's quench.", "known_error": "Against 31 measured amorphous metals it was 3% high on average, and its root-mean-square error in a change was 9%.", "g_per_cm3": 3.32}, "resistivity": {"method": "Calculated by the Kubo–Greenwood formula, in r²SCAN without spin, by our plane-wave PAW DFT code, at 500 eV on a shifted 3×3×3 mesh. The formula's delta function is broadened to a half-width of 0.1 eV at 1/e of its height. The conductivity is averaged over the axes. The structure is VASP's relaxed one, with no thermal motion, so the temperature enters only by the Fermi function. Spin–orbit coupling, localisation beyond the cell, and a real sample's impurities, voids and surfaces are left out.", "known_error": "It narrowly missed our bar on 93 measured amorphous metals with under 40% of Mn, Fe and Co. It was about 10% low on average, and the root-mean-square error of the logarithm was 26% (32% among films), against 53% for one constant. By a split made afterwards, the 71 that are based on transition metals give 21% against 28%, with 83% of clearly different pairs in the right order, where our bar is 85%. All ten that measure over 300 µΩ cm came out at 0.4 to 0.7 of that. Only one of the 93 held nitrogen, and none was a boride or phosphide of an early transition metal.", "cautions": ["Some of these results are doubtful; see the notes after them."], "at_300_k_microohm_cm": 62.3, "at_other_broadenings_microohm_cm": {"0.05 eV": 65.9, "0.2 eV": 60.3, "0.4 eV": 65.0}, "notes_on_the_results": {"cautions": ["In this cell, the program found no broadening at which the conductivity is level at 300 K.", "Among the 16 checked alloys that were calculated at under 100 µΩ cm, one constant did nearly as well as this method (27% against 24%), and so good a conductor can need a larger cell."]}}, "density_of_states": {"method": "Our sums over the same levels, in r²SCAN without spin, by our plane-wave PAW DFT code, each broadened by exp(−x²/s²) with s = 0.15 eV, and counting both spins.", "known_error": "It wasn't checked against measurements. A measured Sommerfeld coefficient is larger than the bare one, by the electrons' coupling to vibrations and spins.", "at_the_fermi_level_per_ev_and_atom": 0.42}, "run_times": ["r²SCAN ground state and Kubo–Greenwood sums in our DFT code (100 atoms): 83 s on 16 vCPUs (AMD EPYC)."]}